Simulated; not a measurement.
{"material": "LiGe", "space_group": "I4_1/amd (141)", "method": "Plane-wave PAW DFT in our DFT code, on a perfect, fully ordered crystal, which may really be disordered, or stable only at another pressure or temperature. The main method, r²SCAN, relaxed it at 0 K within its space group, and searched its primitive cell for a lower electronic or magnetic state. Its Fermi surface is in r²SCAN, PBEsol, LAK (the meta-GGA of Lebeda, Aschebrock and Kümmel), HSE06 and r²SCAN with spin–orbit coupling, all from that structure and any moments, with no further search. Spin–orbit coupling is left out unless it's named. The interpolated bands were cut into sheets at a row of energies, for a thermal mean at 295 K, and Chambers's formula was summed over the electrons' semiclassical orbits on them, without magnetic breakdown. Except in any section on phonons, the scattering isn't calculated. Every state is assumed to have either the same mean free path λ or the same relaxation time, whose size then cancels from the weak-field Hall coefficient. In r²SCAN, PBEsol, LAK, HSE06 and r²SCAN with spin–orbit coupling the sheets are the program's coarser ones, since the run with the usual ones failed. The Hall tensors for assumed scattering in r²SCAN, PBEsol, LAK, HSE06 and r²SCAN with spin–orbit coupling, at 295 K, and any bands' parts of them, come instead from further runs, in which our own code summed the weak-field limit of Chambers's formula over the sheets' triangles, with no orbits. Those sheets were cut at the usual accuracy, though in r²SCAN, PBEsol, LAK, HSE06 and r²SCAN with spin–orbit coupling without the program's optional refinement.", "definitions": "The Hall tensor R is that of E = (R B) × J, and is negative for electrons. Its mean is a third of its trace. The Hall density is 1/|eR|, from that mean, and counts the carriers only for a single round pocket. ρλ is the resistivity times an equal path, and its mean is that of the mean conductivity. The Hall mobility is the size of the mean R over the mean resistivity, so in an anisotropic metal it mixes directions. It's left out where the anisotropy is extreme, or puts it above the mobility for every choice of axes. The ballistic conductance is per area of the named plane. x lies along a, y in the plane of a and b, and z at right angles to both.", "tests": "Our tests, as shares of a Hall tensor's largest component (or of 0.5e-10 m³/C, if that is more), for assumed scattering: in the main method, finer meshes and sheets moved about 4,000 metals' tensors at 0 K by a median 0.3%, about one in 100 by over 10%, and the worst by 56%. Our own sum over the triangles stands in for the orbits where the usual sheets failed, where ρλ differs over tenfold between directions, or where the tensors at 0 and 295 K lie very far apart. In PBEsol, VASP with BoltzTraP2 repeated 131 cells of up to 8 atoms within a median 2.5% for equal paths and 5% for equal times, though a tenth were over about 20% off, and the worst 73%. The finer settings moved the mean transverse magnetoresistance at 100 T nm by a median 0.3% of itself and up to 20%, where it's over 0.001%. HSE06's k-mesh is twice as coarse as the others', and neither it nor the phonons' meshes were tested.", "lab_check": "Our Hall coefficients missed their lab check, which was fixed beforehand for equal paths. In 15 nonmagnetic compounds at room temperature, two of them silicides and none an aluminide, the main method's differed from the measured ones by a median 59%, with one sign wrong, and 5 of 14 elements' signs were wrong too. For equal times the compounds' differed by 57%, with no sign wrong. With the phonons' own scattering they differed by 39%, with no sign wrong, in the 14 that gave a value. Most of the measurements are of films or were read off figures, and three doubtful ones were left out. Other studies of three of our worst misses, which we looked for only afterwards, differ from those used by up to tenfold and lie nearer to ours, so these figures may overstate our errors up to twofold.", "series": ["The Ge–Li system: Hall coefficients"], "doubts": ["Some of these results are doubtful; see the notes after them."], "with_the_phonons'_scattering": "Its phonons weren't calculated, so its stability is unchecked too.", "Hall_coefficient_at_295_K_for_assumed_scattering_1e-10_m3_C": {"r²SCAN": {"equal_mean_free_paths": {"field along a": 5.79, "field along c": 1.05, "mean": 4.21}, "equal_relaxation_times": {"field along a": 7.61, "field along c": 2.51, "mean": 5.91}}, "PBEsol": {"equal_mean_free_paths": {"field along a": 5.8, "field along c": 1.63, "mean": 4.41}, "equal_relaxation_times": {"field along a": 7.88, "field along c": 3.05, "mean": 6.27}}, "LAK": {"equal_mean_free_paths": {"field along a": 5.41, "field along c": 0.867, "mean": 3.9}, "equal_relaxation_times": {"field along a": 7.51, "field along c": 2.35, "mean": 5.79}}, "HSE06": {"equal_mean_free_paths": {"field along a": 7.01, "field along c": 1.37, "mean": 5.13}, "equal_relaxation_times": {"field along a": 8.07, "field along c": 2.45, "mean": 6.2}}, "r²SCAN with spin–orbit coupling": {"equal_mean_free_paths": {"field along a": 5.65, "field along c": 0.871, "mean": 4.06}, "equal_relaxation_times": {"field along a": 7.29, "field along c": 2.23, "mean": 5.61}}}, "its_mean_for_equal_paths": {"sign": "All 5 methods with a value have it positive, though they share that assumption.", "range_across_methods_1e-10_m3_C": 1.23, "as_percent_of_their_mean_size": 28.0}, "from_that_mean": {"r²SCAN": {"sign": "as of holes", "Hall_density_1e22_per_cm3": 1.48, "Hall_density_per_atom": 0.233, "Hall_mobility_for_each_nm_of_path_cm2_V_s": 2.3}, "PBEsol": {"sign": "as of holes", "Hall_density_1e22_per_cm3": 1.42, "Hall_density_per_atom": 0.223, "Hall_mobility_for_each_nm_of_path_cm2_V_s": 2.44}, "LAK": {"sign": "as of holes", "Hall_density_1e22_per_cm3": 1.6, "Hall_density_per_atom": 0.252, "Hall_mobility_for_each_nm_of_path_cm2_V_s": 2.13}, "HSE06": {"sign": "as of holes", "Hall_density_1e22_per_cm3": 1.22, "Hall_density_per_atom": 0.191, "Hall_mobility_for_each_nm_of_path_cm2_V_s": 2.72}, "r²SCAN with spin–orbit coupling": {"sign": "as of holes", "Hall_density_1e22_per_cm3": 1.54, "Hall_density_per_atom": 0.242, "Hall_mobility_for_each_nm_of_path_cm2_V_s": 2.19}}, "by_band_in_r²SCAN_for_equal_paths": {"about": "The bands near the Fermi level, upwards in energy, but for those with next to no part. Two that a screw axis sticks together on a face of the zone count as one.", "bands": [{"percent_of_the_conductivity": 0.8, "part_of_the_mean_Hall_coefficient_1e-10_m3_C": 0.702}, {"percent_of_the_conductivity": 18.8, "part_of_the_mean_Hall_coefficient_1e-10_m3_C": 4.27}, {"percent_of_the_conductivity": 54.9, "part_of_the_mean_Hall_coefficient_1e-10_m3_C": -0.029}, {"percent_of_the_conductivity": 25.4, "part_of_the_mean_Hall_coefficient_1e-10_m3_C": -0.734}]}, "magnetoresistance": {"about": "The rise of the resistivity in a field, in % and to no finer than 0.001, for equal paths. It depends only on the field times the path. A mean is over fields and currents along x, y and z. These values have no lab check.", "transverse_mean": {"r²SCAN": {"100 T nm": 3.4, "1000 T nm": 79.0}, "PBEsol": {"100 T nm": 3.4, "1000 T nm": 79.0}, "LAK": {"100 T nm": 3.4, "1000 T nm": 81.0}, "HSE06": {"100 T nm": 3.4, "1000 T nm": 76.0}, "r²SCAN with spin–orbit coupling": {"100 T nm": 3.1, "1000 T nm": 78.0}}, "longitudinal_mean": {"r²SCAN": {"100 T nm": 1.8, "1000 T nm": 30.0}, "PBEsol": {"100 T nm": 1.9, "1000 T nm": 30.0}, "LAK": {"100 T nm": 1.8, "1000 T nm": 32.0}, "HSE06": {"100 T nm": 1.8, "1000 T nm": 31.0}, "r²SCAN with spin–orbit coupling": {"100 T nm": 1.6, "1000 T nm": 30.0}}, "in_r²SCAN_at_100_T_nm": {"field along x": {"current along x": 1.4, "current along y": 2.6, "current along z": 5.5}, "field along y": {"current along x": 2.6, "current along y": 1.4, "current along z": 5.5}, "field along z": {"current along x": 2.0, "current along y": 2.0, "current along z": 2.5}}}, "Fermi_surface": {"r²SCAN": {"rho_lambda_1e-16_ohm_m2": {"along a": 17.2, "along c": 21.1, "mean": 18.3}, "mean_speed_1e5_m_s": 8.79, "ballistic_conductance_1e15_S_m2": {"(001)": 0.367, "(100)": 0.419, "(110)": 0.434, "(101)": 0.418, "(111)": 0.433}}, "PBEsol": {"rho_lambda_1e-16_ohm_m2": {"along a": 17.1, "along c": 20.3, "mean": 18.0}, "mean_speed_1e5_m_s": 8.54, "ballistic_conductance_1e15_S_m2": {"(001)": 0.379, "(100)": 0.423, "(110)": 0.439, "(101)": 0.423, "(111)": 0.439}}, "LAK": {"rho_lambda_1e-16_ohm_m2": {"along a": 17.1, "along c": 21.1, "mean": 18.2}, "mean_speed_1e5_m_s": 8.97, "ballistic_conductance_1e15_S_m2": {"(001)": 0.367, "(100)": 0.421, "(110)": 0.437, "(101)": 0.42, "(111)": 0.436}}, "HSE06": {"rho_lambda_1e-16_ohm_m2": {"along a": 17.4, "along c": 22.7, "mean": 18.9}, "mean_speed_1e5_m_s": 9.66, "ballistic_conductance_1e15_S_m2": {"(001)": 0.346, "(100)": 0.411, "(110)": 0.425, "(101)": 0.41, "(111)": 0.424}}, "r²SCAN with spin–orbit coupling": {"rho_lambda_1e-16_ohm_m2": {"along a": 17.3, "along c": 21.5, "mean": 18.5}, "mean_speed_1e5_m_s": 8.68, "ballistic_conductance_1e15_S_m2": {"(001)": 0.362, "(100)": 0.416, "(110)": 0.43, "(101)": 0.416, "(111)": 0.43}}}, "at_0_K": {"Hall_coefficient_1e-10_m3_C": {"r²SCAN": {"equal_mean_free_paths": {"field along a": 5.29, "field along c": 0.847, "mean": 3.81}, "equal_relaxation_times": {"field along a": 7.62, "field along c": 2.52, "mean": 5.92}}}, "largest_change_of_a_component_with_finer_meshes_and_sheets_in_r²SCAN": {"equal_mean_free_paths": {"1e-10_m3_C": 0.009, "percent_of_the_largest_component": 0.2}, "equal_relaxation_times": {"1e-10_m3_C": 0.011, "percent_of_the_largest_component": 0.2}}}, "copper_calculated_likewise": {"Hall_coefficient_at_295_K_1e-10_m3_C": {"with_the_phonons'_scattering": {"r²SCAN": -0.399, "PBEsol": -0.389, "RPBE": -0.477}, "equal_mean_free_paths": {"r²SCAN": -0.357, "PBEsol": -0.358, "LAK": -0.35, "HSE06": -0.375}, "equal_relaxation_times": {"r²SCAN": -0.452, "PBEsol": -0.453, "LAK": -0.444, "HSE06": -0.472}}, "transverse_magnetoresistance_at_100_T_nm_percent": {"r²SCAN": 0.027, "PBEsol": 0.027, "LAK": 0.027, "HSE06": 0.028}}, "structure_in_r²SCAN": {"conventional_cell": {"lengths_A": [4.0339, 4.0339, 23.174], "angles_deg": [90.0, 90.0, 90.0]}, "primitive_vectors_A": [[-2.017, 2.017, 11.587], [2.017, -2.017, 11.587], [2.017, 2.017, -11.587]], "fractional_sites": [["Li", 0.75, 0.25, 0.5], ["Li", 0.0, 0.0, 0.0], ["Li", 0.1623, 0.1623, 0.0], ["Li", 0.9123, 0.4123, 0.5], ["Li", 0.5877, 0.0877, 0.5], ["Li", 0.8377, 0.8377, 0.0], ["Ge", 0.5, 0.5, 0.0], ["Ge", 0.25, 0.75, 0.5], ["Ge", 0.3258, 0.3258, 0.0], ["Ge", 0.0758, 0.5758, 0.5], ["Ge", 0.4242, 0.9242, 0.5], ["Ge", 0.6742, 0.6742, 0.0]]}, "notes_on_the_results": {"doubts": ["In HSE06 the program warned of a possible lower state, with a gap or unpaired spins, though true metals can get that warning too. None was searched for."]}, "run_times": ["r²SCAN relaxation of the crystal, with a search for lower electronic states, in our DFT code (12 atoms): 1,378 s on 32 vCPUs (AMD EPYC 9755).", "r²SCAN Fermi sheets at 295 K, with their orbits in a magnetic field, in our DFT code, in which at least one calculation stopped for want of memory: 72 s on 16 vCPUs (AMD EPYC).", "r²SCAN Fermi sheets at 295 K, with their orbits in a magnetic field, in our DFT code (12 atoms): 184 s on 16 vCPUs (Intel Xeon).", "r²SCAN Fermi sheets at 0 K, with their orbits in a magnetic field, in our DFT code, 2 runs (12 atoms): 73 to 198 s each on 16 vCPUs (Intel Xeon).", "PBEsol Fermi sheets at 295 K, with their orbits in a magnetic field, in our DFT code, in which at least one calculation stopped for want of memory: 52 s on 16 vCPUs (AMD EPYC).", "PBEsol Fermi sheets at 295 K, with their orbits in a magnetic field, in our DFT code (12 atoms): 70 s on 16 vCPUs (Intel Xeon).", "LAK Fermi sheets at 295 K, with their orbits in a magnetic field, in our DFT code, in which at least one calculation stopped for want of memory: 123 s on 16 vCPUs (AMD EPYC).", "LAK Fermi sheets at 295 K, with their orbits in a magnetic field, in our DFT code (12 atoms): 74 s on 16 vCPUs (Intel Xeon).", "HSE06 Fermi sheets at 295 K, with their orbits in a magnetic field, in our DFT code, in which at least one calculation stopped for want of memory: 139 s on 16 vCPUs (AMD EPYC).", "HSE06 Fermi sheets at 295 K, with their orbits in a magnetic field, in our DFT code (12 atoms): 70 s on 16 vCPUs (AMD EPYC).", "r²SCAN with spin–orbit coupling Fermi sheets at 295 K, with their orbits in a magnetic field, in our DFT code, in which at least one calculation stopped for want of memory: 420 s on 16 vCPUs (Intel Xeon).", "r²SCAN with spin–orbit coupling Fermi sheets at 295 K, with their orbits in a magnetic field, in our DFT code (12 atoms): 168 s on 16 vCPUs (Intel Xeon).", "r²SCAN Fermi sheets at 295 K, for the sum over their triangles, in our DFT code (12 atoms): 45 s on 16 vCPUs (AMD EPYC).", "PBEsol Fermi sheets at 295 K, for the sum over their triangles, in our DFT code (12 atoms): 46 s on 16 vCPUs (AMD EPYC).", "LAK Fermi sheets at 295 K, for the sum over their triangles, in our DFT code (12 atoms): 95 s on 16 vCPUs (AMD EPYC).", "HSE06 Fermi sheets at 295 K, for the sum over their triangles, in our DFT code (12 atoms): 235 s on 16 vCPUs (Intel Xeon).", "r²SCAN with spin–orbit coupling Fermi sheets at 295 K, for the sum over their triangles, in our DFT code (12 atoms): 138 s on 16 vCPUs (AMD EPYC)."]}